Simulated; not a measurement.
{"formula": "Zr2Sb", "space_group": "P-62m", "property": "optical response and colour of a metal", "method": {"name": "r²SCAN", "program": "dft", "known_error": "In our tests on 21 metals, its reflectance near 633 nm missed the measured one by 4 percentage points in the median, but by 19 to 28 in copper, TiN and AuAl₂, and in an earlier test by 38 in VN."}, "notes": ["The spectrum is that of independent particles, without local fields or spin–orbit coupling. The free electrons' damping isn't calculated, but taken as 0.1 eV. The transitions between bands are smeared by 0.1 eV, and their lifetimes, which would smooth peaks and dips, are left out.", "A reflectance is a flat surface's at normal incidence, and the colour is that of its mirror reflection in daylight. They and ε are means over polarisations. The film is free-standing and has that mean ε, and the sunlight is AM1.5G. The sphere is far smaller than the wavelength, and a value for a range is a mean over photon energy. The dip is the lowest clear local minimum from 390 to 750 nm, and its place is only rough.", "The lowest plasmon is taken as the first energy at which ε₁ rises through zero with an ε₂ under 2, or under 5 if that zero is sharp. The strongest peak of energy loss can lie far higher. Over 8 eV ε₁ often grazes zero, so the plasmon can be many eV wide, and another zero could have counted. Its energy hasn't been tested against measurement."], "caution": "The crystal's structure or ground state is in some doubt; see the notes after the results.", "values": {"unscreened_plasma_energy_of_free_electrons_eV": 2.03, "least_unscreened_plasma_energy_over_polarisations_eV": 1.9, "polarisation_of_plasmon_and_onset": "none, as they are those of the mean ε", "lowest_plasmon_eV": 16.97, "interband_onset_eV": null, "reflectance_percent": {"450 nm": 37, "550 nm": 52, "633 nm": 64, "650 nm": 64}, "permittivity_at_633_nm": {"ε1": -9.1, "ε2": 21}, "dip_in_reflectance": {"wavelength_nm": 440, "reflectance_percent": 36}, "interband_ε2": {"0.5 eV": 42, "0.75 eV": 36, "1 eV": 29, "1.25 eV": 42, "1.5 eV": 39, "2 eV": 19, "3 eV": 11, "5 eV": 6.6}, "plasmonic_quality_−ε1/ε2_at_633_nm": 0.43, "colour_CIELAB": {"L*": 78, "a*": 6, "b*": 17, "C*": 18}, "sunlight_absorbed_by_an_opaque_piece_percent": 44, "daylight_through_a_10_nm_film_percent": 33, "width_of_hyperbolic_range_eV": 0.0, "absorption_of_a_small_sphere_in_water_um2_per_um3": {"400 to 700 nm": 18, "700 to 1350 nm": 3.5}, "mean_interband_ε2_from_800_to_2500_nm": 37}, "structure": {"cell": {"a": 7.689, "c": 4.013}, "sites": [["Zr", "3f", 0.4065, 0, 0], ["Zr", "3g", 0.7428, 0, 0.5], ["Sb", "1a", 0, 0, 0], ["Sb", "2d", "1/3", "2/3", 0.5]], "relaxed_in": "r²SCAN", "starting_structure": "a calculated one from the Alexandria database"}, "ground_state": {"method": "r²SCAN", "program": "dft", "energy_above_hull_meV_per_atom": 45, "magnetic_order": "none"}, "notes_on_the_results": {"notes": ["The free electrons' plasma energy is 2.03 eV (2.1 across c and 1.9 along c). The mean ε₁ first rises through zero at 0.36 eV, but with an ε₂ of 67 that is too damped to count as a plasmon. The lowest zero that is sharp, or has little loss, is the plasmon at 16.97 eV.", "Up to 8 eV, the mean ε₂ of the transitions between bands has local peaks of 43 at 1.4 eV, 16 at 3.8 eV and 11 at 5.7 eV. It is already over 1 at 0.3 eV, the lowest energy that is looked at, so no onset is given. A clear window, in which it stays under 1 just above the plasmon, is looked for only where the plasmon lies under 5 eV.", "At 633 nm, depending on the polarisation, it reflects 66% across c and 59% along c, a contrast of 7 points.", "Between 0.5 and 5 eV, a small sphere of it in water absorbs with its most prominent peak at 4.60 eV, where its cross-section for each volume is 63 μm² per μm³ and ε is −1.2 + 5.9i for the polarisation that absorbs most. The sphere's plasmon needs ε₁ near −3.5 and a small ε₂.", "From 3.84 eV to 4.21 eV, ε₁ is negative for one polarisation and positive for another, and that is the widest of several such stretches. But to count as hyperbolic it has to be larger in size than ε₂ in both, and no such range is 0.05 eV wide. Within that stretch it comes nearest at 3.89 eV, where ε is −1.9 + 16i across c and 1.4 + 12i along c.", "The remaining notes are on the crystal's structure and ground state.", "The crystal lies 45 meV per atom above another structure of this formula, one from the Materials Project in space group I4/mmm."]}, "run_times": {"this_property": ["r²SCAN single point with independent-particle optics (9 atoms, 396 k-points, 149 bands, k·p interpolation between the k-points): 2.6 min on 4 vCPUs (Intel Xeon)."]}}